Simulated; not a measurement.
{"formula": "Mg3Ir2PdIn3", "space_group": "P-62m", "property": "plasma frequency and Fermi velocity", "method": {"name": "r²SCAN", "program": "The DFT code and BoltzTraP2 26.3.1", "known_error": "In our tests on 28 metals, its plasma frequencies missed the measured ones by 13% in the median and were mostly too high, most of all in the magnets Fe and FeSn, at 1.7 and 2.6 times the measured."}, "notes": ["BoltzTraP2 interpolated the bands from 693 irreducible k-points. The sums over the Fermi surface are at 300 K, without spin–orbit coupling. The plasma frequency is Drude's, unscreened. All electrons are taken to have one mean free path λ, which isn't calculated. Correlations that make electrons heavier are left out."], "values": {"plasma_frequency_eV": 4.91, "rms_fermi_velocity_1e5_m_per_s": 6.85, "resistivity_times_mean_free_path_1e-16_ohm_m2": 14.9, "lowest_plasma_frequency_eV": 3.74, "highest_plasma_frequency_eV": 5.4, "resistivity_times_mean_free_path_along_best_axis_1e-16_ohm_m2": 13.2, "resistivity_times_mean_free_path_along_worst_axis_1e-16_ohm_m2": 20.1}, "structure": {"cell": {"a": 7.685, "c": 3.162}, "sites": [["Mg", "3f", 0.3858, 0, 0], ["Ir", "2d", "1/3", "2/3", 0.5], ["Pd", "1a", 0, 0, 0], ["In", "3g", 0.7087, 0, 0.5]], "relaxed_in": "r²SCAN", "starting_structure": "a calculated one from the Alexandria database"}, "ground_state": {"method": "r²SCAN", "program": "dft", "energy_above_hull_meV_per_atom": 79, "magnetic_order": "none"}, "notes_on_the_results": {"notes": ["The plasma frequency is 5.40 eV in the ab plane and 3.74 along c, with a root mean square of 4.91. On their own k-mesh, these sums have 0.35 states per eV and atom at the Fermi level.", "The resistivity times λ is 13.2 × 10⁻¹⁶ Ω m² in the ab plane and 20.1 along c, with a harmonic mean of 14.9."]}, "run_times": {"this_property": ["r²SCAN single point with band energies, 2 runs (9 atoms, 325 k-points): 19 s (bands at 56 k-points) and 38 s (bands at 132 k-points) on 4 vCPUs (AMD EPYC).", "r²SCAN single point with band energies, 5 runs (9 atoms, 325 k-points): from 15 s (bands at 285 k-points) to 23 s (bands at 693 k-points) on 16 vCPUs (AMD EPYC), summing to 1.7 min.", "BoltzTraP2, band interpolation and Boltzmann transport, 4 runs (9 atoms, 5 bands): from 6 s (56 irreducible k-points) to 10 s (693 irreducible k-points) on 4 vCPUs (AMD EPYC), summing to 34 s.", "Together these used 34 vCPU-minutes."]}}